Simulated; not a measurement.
{"series": "Selective deposition: a molecule's loss from a layer of EtSH [ethanethiol] on each surface, by heat", "what_changes": "the surface", "about": "These values are gathered from the members' own records, and the series may have further members that aren't given here. A pair of members is compared in the methods that have both. The methods disagree on it if two put it in opposite orders, each by more than any stated margin, and it's otherwise too close to tell if one is within that margin. Signs are counted likewise. A percentage is null where the mean size is within the margin. Agreement between methods doesn't show that they're right.", "quantities": [{"quantity": "the energy of the fastest reaction's top, from the reactants, in eV", "methods_and_checks": ["Each member is the first loss from one small, full layer, of a molecule from its better-held half (or of the nearest pairs, for a disulfide). A molecule's going back as it came is left out of the losses by heat. Which sorts were searched depends on what lies near those molecules, such as a proton of the face's, so a difference between members may be their packings' doing. A lower path, or another reaction altogether, may exist. Plane-wave PAW DFT on slabs in the DFT code. Learned potentials proposed the structures, r²SCAN+rVV10 converged them, and any other method is a single point on those. Energies have no zero-point terms. The fastest of the searched reactions is taken for each member, by transition-state theory at 250 °C and 10 Pa, so its sort can change along the series. No rate can exceed the gas's collisions with a site. A star marks what is bound to the surface, and an amorphous face is one small patch, whose sites may not be typical. A product can fall back until its by-product leaves, or until a further step uses it up, which is assumed to take a second. An H atom that splits off an arriving molecule on a metal is assumed not to return. This method's transition states missed our check against measurements: r²SCAN+rVV10 put 18 of 19, mostly of small molecules on silicon and metals, lower against the gas than experiments do, and was off by 0.38 eV on average (76% of their mean size, or 3.7 decades in a rate at 250 °C), and rev-vdW-DF2 by 0.30 eV (59%). A second check judged r²SCAN+rVV10's mean errors by pass marks that we fixed beforehand. Its measurements are mostly of small molecules, and its desorptions mostly of weakly bound ones, near 200 K. The 55 free-energy barriers to desorption from metals were 22% off, mostly too high, which passes, but is no better than guessing one value for all (rev-vdW-DF2 was 30% off, mostly too low, and misses). Without Au and Ag r²SCAN+rVV10's error is 32%, which would miss. The 31 on bare oxides and graphite were 18% off, which passes (rev-vdW-DF2 was 29% off, and misses). The 20 prefactors of desorption were 1.5 decades off, mostly too high, which only just passes, but is no better than guessing one value for all. The 16 free-energy barriers to a first reaction on metals were 26% off, mostly too low, which misses (rev-vdW-DF2 was 26% off, mostly too low, and misses). The 14 free-energy barriers to a layer's decomposition on metals were 51% off, mostly too high, which misses, and is no better than guessing one value for all (rev-vdW-DF2 was 50% off, and misses). The worst was four times too high, in a perfect layer that left its fragments no free site, and 3 more layers gave no value. The 10 chances that a precursor reacts at a collision were 4.2 decades off, too high in 8, which misses, and is no better than guessing one value for all (rev-vdW-DF2 was 4.0 decades off, too high in 8, and misses). About half of those references are our estimates from the dose that saturates a face, whereas the calculation is for its best site. The 12 chances that H₂ or CH₄ reacts at a collision with a metal were 1.6 decades off, too high in 12, which passes (rev-vdW-DF2 was 1.0 decades off, too high in 10, and passes). The 43 full layers' densities were 27% off, which misses. On metals the outcome was right for 42 of 43 molecules that react on heating, and 18 of 27 that leave whole, which misses. Another 5 of its slowest cases hadn't ended. No rate was checked for a precursor of Mo, Ru or Hf, on a native oxide, or for any precursor on a layer. These are calculated steps on ideal slabs, and no forecast of whether or where a film grows, even where the methods agree. A rule that we built on such steps called 22 of 50 published cases of selective deposition rightly (44%), where always saying “no selectivity” gets 25."], "members": [{"member": "bare Mo(110)", "note": "C₂H₅S* → C₂H₅* + S*. Its cell is the wider one. The layer is crowded, in that its weakest molecule gains 0.7 eV less than a lone one in r²SCAN+rVV10. Any one molecule's loss can relieve that, so a fast loss may only thin the layer. In C₂H₅S* → C₂H₅* + S* nothing was followed to the gas. Its products lie where the path ended, which may be far above their lowest places. So the molecule may decompose nearly as fast as it crosses that top.", "r²SCAN+rVV10": 0.57, "rev-vdW-DF2": 0.47, "optB88-vdW": 0.47}, {"member": "bare Ru(0001)", "note": "C₂H₅S* → C₂H₅* + S*. Its cell is the wider one. The layer is crowded, in that its weakest molecule gains 1.5 eV less than a lone one in r²SCAN+rVV10. Any one molecule's loss can relieve that, so a fast loss may only thin the layer. In C₂H₅S* → C₂H₅* + S* nothing was followed to the gas. Its products lie where the path ended, which may be far above their lowest places. So the molecule may decompose nearly as fast as it crosses that top.", "r²SCAN+rVV10": 0.85, "rev-vdW-DF2": 0.8, "optB88-vdW": 0.84}, {"member": "bare TiN(100)", "note": "2 C₂H₅S* → C₄H₁₀S* + S*. Bonds other than its own changed too, and the energies include that. Its cell is the wider one. The layer is crowded, in that its weakest molecule gains 0.3 eV less than a lone one in r²SCAN+rVV10. Any one molecule's loss can relieve that, so a fast loss may only thin the layer. In 2 C₂H₅S* → C₄H₁₀S* + S* nothing was followed to the gas. Its products lie where the path ended, which may be far above their lowest places. So the molecule may decompose nearly as fast as it crosses that top.", "r²SCAN+rVV10": 1.51, "rev-vdW-DF2": 1.45, "optB88-vdW": 1.37}, {"member": "bare W(110)", "note": "C₂H₅S* → C₂H₅* + S*. Its cell is the wider one. The layer is crowded, in that its weakest molecule gains 0.4 eV less than a lone one in r²SCAN+rVV10. Any one molecule's loss can relieve that, so a fast loss may only thin the layer. In C₂H₅S* → C₂H₅* + S* nothing was followed to the gas. Its products lie where the path ended, which may be far above their lowest places. So the molecule may decompose nearly as fast as it crosses that top.", "r²SCAN+rVV10": 0.48, "rev-vdW-DF2": 0.55, "optB88-vdW": 0.65}]}, {"quantity": "the fastest reaction's effective free-energy barrier G at 250 °C, in eV, such that its rate for a site is (kT/h) exp(−G/kT)", "methods_and_checks": ["Each member is the first loss from one small, full layer, of a molecule from its better-held half (or of the nearest pairs, for a disulfide). A molecule's going back as it came is left out of the losses by heat. Which sorts were searched depends on what lies near those molecules, such as a proton of the face's, so a difference between members may be their packings' doing. A lower path, or another reaction altogether, may exist. Plane-wave PAW DFT on slabs in the DFT code. Learned potentials proposed the structures, r²SCAN+rVV10 converged them, and any other method is a single point on those. Energies have no zero-point terms. The fastest of the searched reactions is taken for each member, by transition-state theory at 250 °C and 10 Pa, so its sort can change along the series. No rate can exceed the gas's collisions with a site. A star marks what is bound to the surface, and an amorphous face is one small patch, whose sites may not be typical. A product can fall back until its by-product leaves, or until a further step uses it up, which is assumed to take a second. An H atom that splits off an arriving molecule on a metal is assumed not to return. This method's transition states missed our check against measurements: r²SCAN+rVV10 put 18 of 19, mostly of small molecules on silicon and metals, lower against the gas than experiments do, and was off by 0.38 eV on average (76% of their mean size, or 3.7 decades in a rate at 250 °C), and rev-vdW-DF2 by 0.30 eV (59%). A second check judged r²SCAN+rVV10's mean errors by pass marks that we fixed beforehand. Its measurements are mostly of small molecules, and its desorptions mostly of weakly bound ones, near 200 K. The 55 free-energy barriers to desorption from metals were 22% off, mostly too high, which passes, but is no better than guessing one value for all (rev-vdW-DF2 was 30% off, mostly too low, and misses). Without Au and Ag r²SCAN+rVV10's error is 32%, which would miss. The 31 on bare oxides and graphite were 18% off, which passes (rev-vdW-DF2 was 29% off, and misses). The 20 prefactors of desorption were 1.5 decades off, mostly too high, which only just passes, but is no better than guessing one value for all. The 16 free-energy barriers to a first reaction on metals were 26% off, mostly too low, which misses (rev-vdW-DF2 was 26% off, mostly too low, and misses). The 14 free-energy barriers to a layer's decomposition on metals were 51% off, mostly too high, which misses, and is no better than guessing one value for all (rev-vdW-DF2 was 50% off, and misses). The worst was four times too high, in a perfect layer that left its fragments no free site, and 3 more layers gave no value. The 10 chances that a precursor reacts at a collision were 4.2 decades off, too high in 8, which misses, and is no better than guessing one value for all (rev-vdW-DF2 was 4.0 decades off, too high in 8, and misses). About half of those references are our estimates from the dose that saturates a face, whereas the calculation is for its best site. The 12 chances that H₂ or CH₄ reacts at a collision with a metal were 1.6 decades off, too high in 12, which passes (rev-vdW-DF2 was 1.0 decades off, too high in 10, and passes). The 43 full layers' densities were 27% off, which misses. On metals the outcome was right for 42 of 43 molecules that react on heating, and 18 of 27 that leave whole, which misses. Another 5 of its slowest cases hadn't ended. No rate was checked for a precursor of Mo, Ru or Hf, on a native oxide, or for any precursor on a layer. These are calculated steps on ideal slabs, and no forecast of whether or where a film grows, even where the methods agree. A rule that we built on such steps called 22 of 50 published cases of selective deposition rightly (44%), where always saying “no selectivity” gets 25."], "members": [{"member": "bare Mo(110)", "note": "C₂H₅S* → C₂H₅* + S*. No value is given, since a reaction is crossed far faster than any lasts, so that the rate would rest on what happens next. Its cell is the wider one. The layer is crowded, in that its weakest molecule gains 0.7 eV less than a lone one in r²SCAN+rVV10. Any one molecule's loss can relieve that, so a fast loss may only thin the layer. In C₂H₅S* → C₂H₅* + S* nothing was followed to the gas. Its products lie where the path ended, which may be far above their lowest places. So the molecule may decompose nearly as fast as it crosses that top."}, {"member": "bare Ru(0001)", "note": "C₂H₅S* → C₂H₅* + S*. No value is given, since a reaction is crossed far faster than any lasts, so that the rate would rest on what happens next. Its cell is the wider one. The layer is crowded, in that its weakest molecule gains 1.5 eV less than a lone one in r²SCAN+rVV10. Any one molecule's loss can relieve that, so a fast loss may only thin the layer. In C₂H₅S* → C₂H₅* + S* nothing was followed to the gas. Its products lie where the path ended, which may be far above their lowest places. So the molecule may decompose nearly as fast as it crosses that top."}, {"member": "bare TiN(100)", "note": "2 C₂H₅S* → C₄H₁₀S* + S*. Bonds other than its own changed too, and the energies include that. In r²SCAN+rVV10 that rate is 10^-1.4 s⁻¹. Its cell is the wider one. The layer is crowded, in that its weakest molecule gains 0.3 eV less than a lone one in r²SCAN+rVV10. Any one molecule's loss can relieve that, so a fast loss may only thin the layer. In 2 C₂H₅S* → C₄H₁₀S* + S* nothing was followed to the gas. Its products lie where the path ended, which may be far above their lowest places. So the molecule may decompose nearly as fast as it crosses that top.", "r²SCAN+rVV10": 1.49, "rev-vdW-DF2": 1.52, "optB88-vdW": 1.46}, {"member": "bare W(110)", "note": "C₂H₅S* → C₂H₅* + S*. No value is given, since a reaction is crossed far faster than any lasts, so that the rate would rest on what happens next. Its cell is the wider one. The layer is crowded, in that its weakest molecule gains 0.4 eV less than a lone one in r²SCAN+rVV10. Any one molecule's loss can relieve that, so a fast loss may only thin the layer. In C₂H₅S* → C₂H₅* + S* nothing was followed to the gas. Its products lie where the path ended, which may be far above their lowest places. So the molecule may decompose nearly as fast as it crosses that top."}]}]}